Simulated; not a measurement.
{"formula": "PdAuZnAl", "space_group": "P4mm", "property": "plasma frequency and Fermi velocity", "method": {"name": "r²SCAN", "program": "The DFT code and BoltzTraP2 26.3.1", "known_error": "In our tests on 28 metals, its plasma frequencies missed the measured ones by 13% in the median and were mostly too high, most of all in the magnets Fe and FeSn, at 1.7 and 2.6 times the measured."}, "notes": ["BoltzTraP2 interpolated the bands from 312 irreducible k-points. The sums over the Fermi surface are at 300 K, without spin–orbit coupling. The plasma frequency is Drude's, unscreened. All electrons are taken to have one mean free path λ, which isn't calculated. Correlations that make electrons heavier are left out."], "structure": {"cell": {"a": 3.102, "c": 6.198}, "sites": [["Pd", "1a", 0, 0, 0], ["Au", "1a", 0, 0, 0.486], ["Zn", "1b", 0.5, 0.5, 0.7525], ["Al", "1b", 0.5, 0.5, 0.2242]], "relaxed_in": "r²SCAN", "starting_structure": "a calculated one from the Alexandria database"}, "values": {"plasma_frequency_eV": 8.42, "rms_fermi_velocity_1e5_m_per_s": 12.4, "resistivity_times_mean_free_path_1e-16_ohm_m2": 8.74, "lowest_plasma_frequency_eV": 8.25, "highest_plasma_frequency_eV": 8.51, "resistivity_times_mean_free_path_along_best_axis_1e-16_ohm_m2": 8.62, "resistivity_times_mean_free_path_along_worst_axis_1e-16_ohm_m2": 8.98}, "ground_state": {"method": "r²SCAN", "program": "dft", "energy_above_hull_meV_per_atom": 52, "magnetic_order": "none"}, "notes_on_the_results": {"notes": ["The plasma frequency is 8.51 eV in the ab plane and 8.25 along c, with a root mean square of 8.42. On their own k-mesh, these sums have 0.26 states per eV and atom at the Fermi level.", "The resistivity times λ is 8.62 × 10⁻¹⁶ Ω m² in the ab plane and 8.98 along c, with a harmonic mean of 8.74."]}, "run_times": {"this_property": ["r²SCAN single point with band energies, 3 runs (4 atoms, 810 k-points): from 11 s (bands at 126 k-points) to 15 s (bands at 320 k-points) on 4 vCPUs (AMD EPYC), summing to 40 s.", "BoltzTraP2, band interpolation and Boltzmann transport, 2 runs (4 atoms, 4 bands): 7 s (126 irreducible k-points) and 9 s (312 irreducible k-points) on 4 vCPUs (AMD EPYC).", "Together these used 3.7 vCPU-minutes."]}}